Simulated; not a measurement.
{"material": "BiTeCl (Te–Bi–Cl from the bottom) on BiTeCl (Cl–Bi–Te from the bottom), parallel", "series": ["One layer on BiTeCl (Cl–Bi–Te from the bottom), parallel, on a common lattice: the upper layer changes", "BiTeCl (Te–Bi–Cl from the bottom) on one layer, parallel, on a common lattice: the lower layer changes", "Bilayers of one compound, octahedral (T), with a centre of inversion: the compound changes"], "method": "Plane-wave PAW DFT in VASP, with static nuclei and a dipole correction, for a free-standing stack. It's relaxed in r²SCAN+rVV10 at 380 eV and 9×9 k-points, and again in each of rev-vdW-DF2, optB86b-vdW and LDA, on that method's own lattice. The lattice is the lone layer's. HSE06-D3(BJ) gives single points on the r²SCAN+rVV10 structures, at 350 eV and 6×6 k-points. Levels are generalised Kohn–Sham ones, on the mesh and the lines of symmetry, or for HSE06 on its mesh and at the main method's edges and valleys. Spin–orbit coupling is left out unless it's named, and starts with spin were tried in r²SCAN+rVV10. Each layer's type of structure is assumed, and it may never have been made in that form. The whole upper layer is shifted along the cell's long diagonal, and at each shift only its mean place in the plane is held. Each stacking keeps its symmetry, which in the hollows is threefold. Barriers and stresses are read from a Fourier series through those energies and slopes. Real bilayers switch by moving their walls, so the barrier gives no coercive field. The FFT grids are set by hand, so that compared runs share them, and VASP warns wherever one is under its accurate size.", "definitions": "In the eclipsed stacking the facing anions lie over each other, and the hollow ones are a third and two thirds of the cell's long diagonal from it. A stacking's letters are its planes' sites from the bottom, with capitals for the anions and a space between layers. Two layers are parallel if the sites run the same way from the first plane of each to its second. The binding energy is against the layers alone on the same lattice, per area of one interface, and a spacing is between the facing planes of atoms.", "known_errors": ["Against measurements, r²SCAN+rVV10's mean absolute error, as a share of their mean, is 16% for the steps of BN's and four dichalcogenides' parallel stacks of 2 to 6 layers (chiefly Wang et al., arXiv:2108.07659, and Cao et al., arXiv:2407.20303; 14 values, mostly too low; 18% in changes between like cases, with 13 of 16 the right way; mark met); 2.8% for a BN bilayer's steps up to 1.7 GPa (arXiv:2609.30491; 5 values, mostly too high; 13% in changes between like cases, with 10 of 10 the right way; mark met); 6% for the splittings at K between the layers of WSe₂ (2 values; 36% in changes between like cases, with 1 of 1 the right way; mark met); 7% for bilayers' shear modes (10 values, mostly too low; 29% in changes between like cases, with 4 of 4 the right way; mark met); 6% for their breathing modes (7 values, mostly too low; 48% in changes between like cases, with 5 of 5 the right way; mark met); 51% for a shear wall's width in WS₂ (Weston et al., arXiv:1911.12664, who don't define it; 1 value, too high; mark missed); 0.3% for hexagonal layers' lattice constants, against their bulk crystals' (11 values, mostly too high; 2.2% in changes between like cases, with 53 of 53 the right way; mark met); 1.6% for the distances between layers' middles, against their bulk crystals' (13 values, mostly too high; 3.4% in changes between like cases, with 67 of 67 the right way; mark met). The marks are our own, and were set beforehand.", "Barriers and binding energies weren't checked against measurements. In an early sample of these bilayers, the bridge's energy differs from the RPA's by 6% (40 cases, and 30% at worst) in r²SCAN+rVV10, and by 77% (40 cases, mostly above, and 124% at worst) in HSE06-D3(BJ). Neither the RPA nor HSE06-D3(BJ) has its own spacings, on which that energy depends steeply.", "The LDA has no long-range dispersion. Its binding energies in an early sample of bilayers differ from r²SCAN+rVV10's by 34% (144 cases, mostly below, and 50% at worst).", "In an early sample, Quantum ESPRESSO differs from VASP by 7% (47 cases, mostly below, and at worst −9.9 against +1.9 mV) in the step, and 11% (56 cases, mostly below, and 18% at worst) in the bridge's energy. Each such percentage is the sum of the differences' sizes over the sum of the values'. A later case can differ by more than the sample's worst.", "A Janus layer's own step differs between the codes through Quantum ESPRESSO's potentials, which were made for PBE. In one MoSSe layer its step is 11% under VASP's with PseudoDojo's and 5% over with SG15's, while harder potentials move VASP's by under 2%.", "Band edges and gaps weren't checked against measurements. These methods' gaps, HSE06's included, are usually under a free layer's quasiparticle gap.", "That coupling would move an edge on those atoms by tenths of an eV, and usually narrow the gap."], "layers_from_the_bottom": [{"layer": "BiTeCl (Cl–Bi–Te from the bottom)", "structure": "octahedral (T)", "r²SCAN+rVV10": {"own_lattice_constant_A": 4.247, "strain_percent": 0.0, "size_of_its_own_step_V": 0.98}}, {"layer": "BiTeCl (Te–Bi–Cl from the bottom)", "structure": "octahedral (T)", "r²SCAN+rVV10": {"own_lattice_constant_A": 4.247, "strain_percent": 0.0, "size_of_its_own_step_V": 0.98}}], "symmetry": "The pair has a centre of inversion at every shift, so no stacking has a dipole, and it isn't a sliding ferroelectric.", "lattice_constant_A": {"r²SCAN+rVV10": 4.247, "rev-vdW-DF2": 4.25, "optB86b-vdW": 4.236, "LDA": 4.183}, "binding_energy_in_the_lower_hollow_meV_per_A2": {"r²SCAN+rVV10": 14.7, "LDA": 13.77}, "stackings": {"first hollow": {"sites": "AcB CbA", "spacing_A": {"r²SCAN+rVV10": 3.395, "rev-vdW-DF2": 3.269, "optB86b-vdW": 3.263, "LDA": 3.106}, "upward_force_left_on_the_upper_layer_eV_per_A_per_cell": {"HSE06-D3(BJ)": -0.137}, "shear_mode_of_rigid_layers_per_cm": {"r²SCAN+rVV10": 11.5, "optB86b-vdW": 12.1, "LDA": 12.9}, "breathing_mode_of_rigid_layers_per_cm": {"r²SCAN+rVV10": 23.4, "rev-vdW-DF2": 24.4, "optB86b-vdW": 24.6, "LDA": 27.3}, "gap_eV": {"r²SCAN+rVV10": 1.663, "rev-vdW-DF2": 1.349, "optB86b-vdW": 1.396, "LDA": 1.259, "HSE06": 1.942}, "valence_and_conduction_edges_against_the_vacuum_above_eV": {"r²SCAN+rVV10": [-6.681, -5.018], "rev-vdW-DF2": [-6.631, -5.282], "optB86b-vdW": [-6.587, -5.191], "LDA": [-6.436, -5.177], "HSE06": [-6.917, -4.975]}, "their_places": {"r²SCAN+rVV10": ["Γ, with 50% and 50% on the layers from the bottom", "Γ, with 50% and 50% on the layers from the bottom"], "HSE06": ["Γ, with 50% and 50% on the layers from the bottom", "Γ, with 50% and 50% on the layers from the bottom"]}}, "second hollow": {"sites": "AcB AcB", "energy_over_the_first_hollow_meV_per_cell": {"r²SCAN+rVV10": -8.89, "LDA": -30.34, "HSE06-D3(BJ)": -30.22}, "spacing_A": {"r²SCAN+rVV10": 3.273, "rev-vdW-DF2": 3.088, "optB86b-vdW": 3.091, "LDA": 2.882}, "upward_force_left_on_the_upper_layer_eV_per_A_per_cell": {"HSE06-D3(BJ)": -0.161}, "shear_mode_of_rigid_layers_per_cm": {"r²SCAN+rVV10": 14.0, "optB86b-vdW": 16.2, "LDA": 19.8}, "breathing_mode_of_rigid_layers_per_cm": {"r²SCAN+rVV10": 22.1, "rev-vdW-DF2": 23.2, "optB86b-vdW": 23.2, "LDA": 27.2}, "gap_eV": {"r²SCAN+rVV10": 1.559, "rev-vdW-DF2": 1.212, "optB86b-vdW": 1.261, "LDA": 1.083, "HSE06": 1.833}, "valence_and_conduction_edges_against_the_vacuum_above_eV": {"r²SCAN+rVV10": [-6.592, -5.034], "rev-vdW-DF2": [-6.514, -5.302], "optB86b-vdW": [-6.472, -5.211], "LDA": [-6.29, -5.207], "HSE06": [-6.823, -4.99]}, "their_places": {"r²SCAN+rVV10": ["Γ, with 50% and 50% on the layers from the bottom", "Γ, with 50% and 50% on the layers from the bottom"], "HSE06": ["Γ, with 50% and 50% on the layers from the bottom", "Γ, with 50% and 50% on the layers from the bottom"]}}, "bridge": {"sites": "midway between the hollows", "energy_over_the_first_hollow_meV_per_cell": {"r²SCAN+rVV10": 15.5, "LDA": 13.96, "HSE06-D3(BJ)": 22.47}, "spacing_A": {"r²SCAN+rVV10": 3.482, "LDA": 3.169}, "upward_force_left_on_the_upper_layer_eV_per_A_per_cell": {"HSE06-D3(BJ)": -0.138}}, "eclipsed": {"sites": "AcB BaC", "energy_over_the_first_hollow_meV_per_cell": {"r²SCAN+rVV10": 87.14, "LDA": 91.56, "HSE06-D3(BJ)": 154.41}, "spacing_A": {"r²SCAN+rVV10": 4.125, "rev-vdW-DF2": 4.002, "optB86b-vdW": 3.993, "LDA": 3.876}, "upward_force_left_on_the_upper_layer_eV_per_A_per_cell": {"HSE06-D3(BJ)": -0.098}}}, "sliding_between_the_hollows": {"methods_agree_on_the_lower_hollow": "yes", "barrier_from_the_lower_hollow_meV_per_cell": {"r²SCAN+rVV10": 24.44, "LDA": 45.11}, "barrier_from_the_lower_hollow_meV_per_A2": {"r²SCAN+rVV10": 1.565, "LDA": 2.977}, "barrier_from_the_higher_hollow_meV_per_cell": {"r²SCAN+rVV10": 15.55, "LDA": 14.78}, "largest_shear_stress_out_of_the_lower_hollow_MPa": {"r²SCAN+rVV10": 318.0, "LDA": 600.0}}, "r²SCAN+rVV10_along_the_long_diagonal": {"shift_from_the_eclipsed_stacking_A": [0.0, 1.226, 2.452, 3.065, 3.678, 4.291, 4.904, 6.13], "energy_meV_per_cell": [87.14, 55.52, 0.0, 9.45, 15.5, 4.95, -8.89, 55.48], "spacing_A": [4.125, 3.817, 3.395, 3.459, 3.482, 3.386, 3.273, 3.806]}, "r²SCAN+rVV10_structure_in_the_second_hollow": {"cell_A": [[3.6778, -2.1234, 0.0], [3.6778, 2.1234, 0.0], [0.0, 0.0, 24.0]], "fractional_positions": {"Cl": "0.6667 0.6667 0.2906; 0.0000 0.0000 0.7094", "Bi": "0.3333 0.3333 0.3580; 0.3333 0.3333 0.6420", "Te": "0.0000 0.0000 0.4318; 0.6667 0.6667 0.5682"}}, "run_times": ["r²SCAN+rVV10 relaxation in VASP, 6 runs (3 to 6 atoms): 80 to 403 s each on 8 vCPUs (AMD EPYC, Intel Xeon).", "r²SCAN+rVV10 relaxation in VASP, 6 runs (6 atoms): 329 to 650 s each on 16 vCPUs (AMD EPYC, Intel Xeon).", "r²SCAN+rVV10 single point and bands in VASP, 2 runs (6 atoms): 180 to 210 s each on 16 vCPUs (AMD EPYC, Intel Xeon).", "r²SCAN+rVV10 single points in VASP, 2 runs (6 atoms): 397 to 590 s each on 8 vCPUs (AMD EPYC).", "rev-vdW-DF2 relaxation in VASP, 10 runs (3 to 6 atoms): 65 to 420 s each on 8 vCPUs (AMD EPYC, Intel Xeon).", "rev-vdW-DF2 single point and bands in VASP, 2 runs (6 atoms): 99 to 152 s each on 8 vCPUs (AMD EPYC, Intel Xeon).", "rev-vdW-DF2 single point and bands with spin–orbit coupling in VASP, 2 runs (6 atoms): 357 to 471 s each on 16 vCPUs (AMD EPYC).", "rev-vdW-DF2 single points in VASP, 2 runs (6 atoms): 229 to 256 s each on 8 vCPUs (AMD EPYC).", "optB86b-vdW relaxation in VASP, 10 runs (3 to 6 atoms): 35 to 416 s each on 8 vCPUs (AMD EPYC, Intel Xeon).", "optB86b-vdW single point and bands in VASP, 2 runs (6 atoms): 111 to 172 s each on 8 vCPUs (AMD EPYC).", "optB86b-vdW single points in VASP, 2 runs (6 atoms): 257 to 292 s each on 8 vCPUs (AMD EPYC).", "LDA relaxation in VASP, 10 runs (3 to 6 atoms): 18 to 380 s each on 8 vCPUs (AMD EPYC, Intel Xeon).", "LDA single point and bands in VASP, 2 runs (6 atoms): 104 to 168 s each on 8 vCPUs (AMD EPYC).", "LDA single points in VASP, 2 runs (6 atoms): 235 to 291 s each on 8 vCPUs (AMD EPYC, Intel Xeon).", "HSE06-D3(BJ) single point in VASP, 4 runs (6 atoms): 270 to 537 s each on 32 vCPUs (AMD EPYC).", "r²SCAN+rVV10 single points with spin in VASP, 2 runs (6 atoms): 514 to 539 s each on 8 vCPUs (AMD EPYC).", "r²SCAN+rVV10 single points of the layers, together and alone, in VASP, 2 runs (6 atoms): 233 to 268 s each on 8 vCPUs (AMD EPYC, Intel Xeon)."]}